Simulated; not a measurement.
{"formula": "Y3Ir2AuZn3", "space_group": "P-62m", "property": "Mössbauer parameters", "of": {"nucleus": "193Ir"}, "method": {"name": "r²SCAN", "program": "dft", "known_error": "These runs use's own PAW data, which differ from the ground state's."}, "notes": ["Spin–orbit coupling is left out, which can move the gradients at and beside Ir and Au. In our tests it moved some heavy elements' by next to nothing, and Bi's in Bi₂Se₃ by over half."], "values": {"sites": {"Ir": {"isomer_shift_mm_per_s": 1.92, "quadrupole_splitting_mm_per_s": 3.64, "Vzz_1e21_V_per_m2": 23.6, "asymmetry": 0, "Vzz_axis": "along c"}}}, "structure": {"cell": {"a": 7.237, "c": 3.852}, "sites": [["Y", "3f", 0.4111, 0, 0], ["Ir", "2d", "1/3", "2/3", 0.5], ["Au", "1a", 0, 0, 0], ["Zn", "3g", 0.7369, 0, 0.5]], "relaxed_in": "r²SCAN", "starting_structure": "a calculated one from the Open Quantum Materials Database"}, "ground_state": {"method": "r²SCAN", "program": "dft", "energy_above_hull_meV_per_atom": 8, "magnetic_order": "none"}, "notes_on_the_results": {"notes": ["The parameters are for atoms at rest. Velocities are for the γ ray of 73 keV. The splitting has the sign of eQVzz, for the ground level's tabulated quadrupole moment Q of +751 mb (Stone, IAEA, INDC(NDS)-0833, 2021).", "By Löwdin's projections in the DFT code, Ir's d orbitals hold 8.35 electrons, and dxy + dx²−y² − (dxz + dyz)/2 − dz² is 0.00, with z along the axis of Vzz. These counts move charge from anions to cations, so they compare only between sites with like neighbours, and to about 0.03 electron. A positive imbalance makes Vzz more positive, but uneven p orbitals, which aren't counted, often outweigh it.", "The isomer shift is against Ir metal, from the density at the nucleus by a straight line that is fitted to the measured shifts of 7 sites. So few sites make the known error itself unsure, and five of them are complex ions, which we calculated in salts of our own choice."]}, "run_times": {"this_property": ["r²SCAN single point with electric field gradients (9 atoms, 3,024 k-points): 52 s on 4 vCPUs (Intel Xeon).", "r²SCAN single point with electric field gradients on a coarser k-mesh as a check (9 atoms, 1,377 k-points): 74 s on 4 vCPUs (Intel Xeon).", "r²SCAN single point (9 atoms, 637 k-points): 32 s on 4 vCPUs (AMD EPYC).", "Together these used 11 vCPU-minutes."]}}